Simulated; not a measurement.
{"formula": "CuFe5O8", "space_group": "F-43m", "property": "magnetic ordering temperature, exchange couplings and magnons", "method": {"name": "r²SCAN linear response, with a classical Monte Carlo", "program": "The DFT code and UppASD 6.0.2", "known_error": "On insulators it came within a fifth of the measured ordering temperature for 10 of 16 in our first test, but within a quarter for only 3 of 11 in a second, where it gave 0.5 to 5 times the measured one."}, "notes": ["The spins are turned slightly, with all the electrons free to relax, and the energy is mapped on E = −Σ J e·e over pairs of unit vectors, so a positive J favours parallel spins.", "The response is on a k-mesh of 729 points, with 152 empty bands and a smearing of 0.1 eV.", "The response leaves out the U with which the crystal was relaxed.", "The Curie–Weiss temperature is much rougher than an ordering temperature, and can have the wrong sign where couplings compete.", "An element's sites are numbered as they come in the structure.", "The remaining notes are on the crystal's structure and ground state.", "r²SCAN binds monovalent Cu in oxides too weakly against divalent Cu and the metal, by about 0.1 eV for each Cu atom in our test against measurement. So it makes Cu₂O unstable against CuO and Cu, though the real one is stable.", "r²SCAN+U can choose the wrong magnetic order, or give one to a crystal that really has none."], "caution": "The crystal's structure or ground state is in some doubt; see the notes after the results.", "values": {"curie_temperature_K": null}, "structure": {"cell": {"a": 8.433}, "sites": [["Cu", "4a", 0, 0, 0], ["Fe", "4c", 0.25, 0.25, 0.25], ["Fe", "16e", 0.6276, 0.6276, 0.6276], ["O", "16e", 0.3813, 0.3813, 0.3813], ["O", "16e", 0.8644, 0.8644, 0.8644]], "relaxed_in": "r²SCAN+U (U = 2.5 eV on Fe)", "starting_structure": "a calculated one from the Alexandria database"}, "ground_state": {"method": "r²SCAN+U", "program": "dft", "energy_above_hull_meV_per_atom": 56, "magnetic_order": "ferrimagnetic"}, "notes_on_the_results": {"notes": ["Since this calculation closes the gap, none of the figures below is given as a value.", "In this calculation it is a metal, although the ground state has a gap, so what follows are a metal's couplings and may be far from the insulator's. Its spins are Fe1 4.54 and Fe2 4.87 μB, with what they induce around them. The moments on Cu (0.44 μB) and O2 (0.41 μB) count as induced, and not as spins.", "The chief couplings in meV, each with the first atom's number of such neighbours and how their spins lie: Fe2–Fe2 −13.2 (3 at 2.92 Å, parallel), +3.9 (3 at 3.04 Å, parallel), −0.6 (12 at 5.16 Å, parallel), −0.8 (6 at 5.96 Å, parallel), −0.5 (6 at 5.96 Å, parallel); Fe1–Fe2 −33.6 (12 at 3.50 Å, opposed); Fe1–Fe1 −1.8 (12 at 5.96 Å, parallel).", "All of one atom's couplings add up to: Fe1 +383, Fe2 +55.3 meV. In such a sum each counts as positive where it favours this order. The model fades them out between 7 and 14 Å, and each sum is of the faded ones, though the chief couplings are given whole. In the model, parallel spins lie 162 meV per spin above this order, with the structure held.", "Cooled in UppASD, the model ends in a spiral or canted state, 0.12 meV per spin below this order. That gain is only 0.2% of the cooled state's energy. In that state the Fe2–Fe2 pairs at 2.92 Å that are parallel in this order have a mean cosine of +0.84, and the Fe1–Fe2 pairs at 3.50 Å that are opposed in this order have a mean cosine of −0.96. That is so near to this order that it counts as the same.", "In a classical Monte Carlo (UppASD) it orders at 351 K, against 654 K in mean field. Couplings that oppose this order cancel 31% of those that favour it. The Monte Carlo's figure is sensitive to errors in that share. The Curie–Weiss temperature is −761 K. In a ferrimagnet the Curie–Weiss temperature describes only the susceptibility far above the transition, and says little about the transition itself.", "Since this order isn't stable in the model, it has no magnons.", "The remaining notes are on the crystal's structure and ground state.", "Learned potentials relaxed some other structures of this formula and put them higher, and DFT didn't calculate them, so one may still be lower.", "The crystal has moments on Cu, which has no U, and in our tests on such compounds so narrow a gap in r²SCAN+U was typically a seventh of HSE06's."]}, "run_times": {"this_property": ["r²SCAN single point (14 atoms, 5×5×5 k-mesh, spin-polarised, light settings): 22 s on 4 vCPUs (AMD EPYC).", "r²SCAN single point with exchange couplings (14 atoms, 9×9×9 k-mesh, spin-polarised): 14 min on 16 vCPUs (AMD EPYC).", "UppASD, classical Heisenberg Monte Carlo temperature scan with the model's ground state (5 spins and 983 couplings per cell, supercells of some thousands of spins): 52 s on 16 vCPUs (AMD EPYC).", "Together these used 4.0 vCPU-hours."]}}